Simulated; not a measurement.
{"formula": "C12H9AgN4O3", "space_group": "P-1", "property": "band gap", "method": {"name": "HSE06, without phonons or spin–orbit coupling, but for the values that name the coupling", "program": "dft", "known_error": ""}, "notes": ["Coordinates of k are in the reciprocal axes of the conventional cell."], "values": {"band_gap_eV": 3.48, "gap_type": "indirect", "valence_top_at": "zone-boundary point k = (0.5, 0, −0.5)", "conduction_bottom_at": "zone-boundary point k = (0.5, 0, 0)", "least_direct_gap_eV": 3.52, "least_direct_gap_at": "zone-boundary point k = (0.5, 0, −0.5)", "band_gap_with_spin_orbit_eV": 3.46}, "structure": {"cell": {"a": 8.077, "b": 9.012, "c": 9.704, "alpha": 106.96, "beta": 95.35, "gamma": 116.88}, "sites": [["Ag", "2i", 0.2, 0.4055, 0.3302], ["C", "2i", 0.1003, 0.9987, 0.8602], ["C", "2i", 0.1072, 0.0175, 0.3101], ["C", "2i", 0.1446, 0.1755, 0.882], ["C", "2i", 0.2137, 0.9665, 0.9514], ["C", "2i", 0.2496, 0.9795, 0.5262], ["C", "2i", 0.2623, 0.0826, 0.4401], ["C", "2i", 0.2971, 0.3241, 0.9963], ["C", "2i", 0.369, 0.1149, 0.0631], ["C", "2i", 0.3981, 0.0503, 0.652], ["C", "2i", 0.4095, 0.2908, 0.0862], ["C", "2i", 0.4275, 0.2504, 0.4831], ["C", "2i", 0.4464, 0.7788, 0.3103], ["O", "2i", 0.0207, 0.465, 0.7463], ["O", "2i", 0.1618, 0.6503, 0.6376], ["O", "2i", 0.2132, 0.4284, 0.6152], ["N", "2i", 0.0111, 0.1601, 0.7725], ["N", "2i", 0.0582, 0.1186, 0.2599], ["N", "2i", 0.1338, 0.5161, 0.6656], ["N", "2i", 0.4314, 0.6807, 0.3941], ["H", "2i", 0.0077, 0.2664, 0.7548], ["H", "2i", 0.1246, 0.8478, 0.4975], ["H", "2i", 0.1811, 0.8304, 0.9331], ["H", "2i", 0.3285, 0.4593, 0.013], ["H", "2i", 0.3283, 0.7177, 0.2117], ["H", "2i", 0.3909, 0.9733, 0.7206], ["H", "2i", 0.462, 0.0964, 0.1358], ["H", "2i", 0.4481, 0.3317, 0.4158], ["H", "2i", 0.4696, 0.5971, 0.8234]], "relaxed_in": "r²SCAN+rVV10", "starting_structure": "a measured one from the Crystallography Open Database"}, "ground_state": {"method": "r²SCAN+rVV10", "program": "dft", "energy_above_hull_meV_per_atom": 345, "band_gap_eV": 2.41, "magnetic_order": "none"}, "notes_on_the_results": {"notes": ["The gap with spin–orbit coupling is HSE06's, less the 0.02 eV that the coupling takes from the gap in r²SCAN on this structure."]}, "run_times": {"this_property": ["HSE06 single point with band energies (58 atoms, 18 k-points, bands at 6 k-points): 48 s on 32 vCPUs (Intel Xeon).", "r²SCAN single point, 2 runs (58 atoms): 10 s (18 k-points) and 63 s (80 k-points) on 16 vCPUs (Intel Xeon).", "r²SCAN single point with band energies, 3 runs (58 atoms, 18 k-points): from 16 s (bands at 15 k-points) to 34 s (bands at 59 k-points) on 16 vCPUs (Intel Xeon), summing to 84 s.", "r²SCAN+SOC single point with band energies (58 atoms, 18 k-points, with a search for the band edges over many further k-points): 41 s on 16 vCPUs (Intel Xeon).", "Together these used 78 vCPU-minutes.", "Of these, the runs added for a study of the band edges with spin–orbit coupling (methods run: r²SCAN, r²SCAN+SOC) used 53 vCPU-minutes.", "A calculation may also rest on runs that weren't added for it."]}}